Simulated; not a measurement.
{"material": "Fe₃Si on 4H-SiC(000-1)", "family": "contacts to silicon carbide", "design": {"semiconductor": "4H-SiC", "face": "(000-1)", "contact": "Fe3Si"}, "name": "Fe₃Si on 4H-SiC(000-1)", "semiconductor": "4H-SiC", "semiconductor_face": "(000-1)", "contact": "Fe3Si", "contact_structure": "D0₃", "contact_space_group": "Fm-3m", "spin": "parallel moments", "terminating_element": null, "segregated_element": null, "method": "Periodic cells of alternating semiconductor and contact, each with two interfaces and its own orientation of the contact, which takes the strain. The learned potential PET-MAD chose each cell's endings and arrangement. Our DFT code then relaxed all but the semiconductor's middle in r²SCAN (PAW, 480 eV). A barrier joins r²SCAN's Fermi level to the bulk's HSE06 band edges through the electrostatic potential in that middle, with spin–orbit coupling in the valence edge. It is the named face's, and the interface energy is the mean of that face's and the opposite one's. The interface energy is against the bulk semiconductor and the strained contact, whose strain energy is the learned potential's, at the chemical potentials given, which are in the middle of any range that is left free, and against the pure element for any added atoms. That with no reservoir has each cell at the potentials that favour it least, of those that the two crystals allow. A relaxation has settled once its forces are under 0.12 eV/Å and the next step promises under 0.03 eV, or once they are under 0.35 eV/Å and two steps have gained under 0.03 eV.", "check_against_measurements": {"summary": "This method failed its comparison with measurements on such contacts. Against 8 published barriers of cleanly laid or reacted contacts on bare 6H-SiC, it was 0.39 eV off (root mean square), and 0.18 eV too high on average. Seven more, on oxygen-covered 3C-SiC, were 0.71 eV too low. Over all 15, the difference between two contacts was 0.51 eV off, which is worse than the 0.41 eV of predicting none, and had the right sign in only 12 of 23 pairs that differ by 0.2 eV or more. Most compounds, and interface energies, are unchecked. The calculated gaps are 0.11 to 0.14 eV under the measured ones in Hara's thesis (Kyoto University). So these values are this method's, and aren't known to be a real contact's.", "properties": {}}, "notes": ["with one cell, the barrier is that of the arrangement found, and another search could give a different one", "on this polar face the barrier is rough, as the potential's slope in the semiconductor's middle is followed in a straight line to the face", "every interface is clean and at 0 K; the search lets the outer 3 to 4 Å of each crystal mix, which for a reactive metal can take up most or all of the contact, as that may be only 11 Å thick", "the search is short and can miss the lowest arrangement, and the barriers have no image lowering or band bending", "the k-mesh is shifted to leave out the zone's centre, so states at a band's very edge aren't sampled; a negative barrier means that the Fermi level lies in the band, and its size is rough", "VASP supplied the band edges' small steps from the k-mesh to the true extrema, and the spin–orbit shift", "the learned potential has no spin; in r²SCAN the moments were set parallel and no other order was tried, though the real crystal may be antiferromagnetic or nonmagnetic", "the search could add or remove outer atoms, so the element that meets the contact needn't be the one that usually ends this face"], "caution": "Some of these results are doubtful; see the notes after them.", "electron_barrier_eV": 1.28, "hole_barrier_eV": 1.85, "hse06_band_gap_eV": 3.14, "interface_energy_J_per_m2": 2.27, "interface_energy_with_no_reservoir_J_per_m2": 2.55, "values_are": "means over the cells", "cells_without_a_result": 0, "barrier_standard_error_eV": 0.27, "barrier_standard_error_is": "from the 0.27 eV by which such a contact's cells usually scatter", "chemical_potentials_against_the_elements_eV": {"Si": -0.36, "C": -0.36, "Fe": -0.15}, "cells": [{"contact_face": "(111)", "contact_strains_percent": [2.4, 2.4], "area_angstrom2": 57.4, "formula": "C63Fe52Si86", "electron_barrier_eV": 1.28, "hole_barrier_eV": 1.85, "interface_energy_J_per_m2": 2.27, "rough_electron_barrier_at_the_opposite_face_eV": 1.12, "k_mesh": [4, 4, 1], "largest_force_eV_per_angstrom": 0.428, "relaxation_settled": false, "thickest_mixed_layer_angstrom": 0.0, "contact_atoms": 68, "contact_atoms_over_3.6_angstrom_from_the_semiconductors": 43, "structure_from_the_learned_potential": {"lattice_angstrom": [[6.152, 5.327, 0.0], [-7.689, 2.664, 0.0], [-1.741, -0.901, 37.311]], "species": ["Fe", "Fe", "Fe", "Fe", "Fe", "Fe", "Fe", "Fe", "Fe", "Fe", "Fe", "Si", "Fe", "Si", "Si", "Fe", "Si", "Fe", "Fe", "Fe", "Fe", "Si", "Si", "Si", "Si", "Si", "Si", "Si", "C", "C", "C", "C", "C", "C", "C", "Si", "Si", "Si", "Si", "Si", "Si", "Si", "C", "C", "C", "C", "C", "C", "C", "Si", "Si", "Si", "Si", "Si", "Si", "Si", "C", "C", "C", "C", "C", "C", "C", "Si", "Si", "Si", "Si", "Si", "Si", "Si", "C", "C", "C", "C", "C", "C", "C", "Si", "Si", "Si", "Si", "Si", "Si", "Si", "C", "C", "C", "C", "C", "C", "C", "Si", "Si", "Si", "Si", "Si", "Si", "Si", "C", "C", "C", "C", "C", "C", "C", "Si", "Si", "Si", "Si", "Si", "Si", "Si", "C", "C", "C", "C", "C", "C", "C", "Si", "Si", "Si", "Si", "Si", "Si", "Si", "C", "C", "C", "C", "C", "C", "C", "Si", "Si", "Si", "Si", "Si", "Si", "Si", "C", "C", "C", "C", "C", "C", "C", "Si", "Si", "Si", "Si", "Si", "Si", "Si", "Fe", "Fe", "Fe", "Fe", "Fe", "Fe", "Fe", "Fe", "Fe", "Fe", "Fe", "Si", "Si", "Si", "Si", "Fe", "Fe", "Fe", "Fe", "Fe", "Fe", "Fe", "Fe", "Fe", "Fe", "Fe", "Fe", "Si", "Si", "Si", "Si", "Fe", "Fe", "Fe", "Fe", "Fe", "Fe", "Fe", "Fe", "Fe", "Fe", "Fe", "Fe", "Si", "Si", "Si", "Si"], "cartesian_positions_angstrom": [[0.169, 1.738, -15.017], [-3.565, 2.718, -14.946], [-0.66, 5.984, -14.968], [2.796, 4.159, -14.847], [-3.084, 5.008, -14.413], [3.842, 5.983, -14.254], [-5.556, 2.665, -14.17], [0.535, 4.186, -14.15], [-1.717, 2.97, -13.465], [-1.688, 7.463, -13.373], [2.163, 2.512, -13.218], [0.065, 1.681, -12.782], [2.179, 4.959, -12.683], [-3.721, 1.928, -12.7], [-1.542, 5.085, -12.744], [0.334, 6.186, -12.729], [4.081, 3.819, -12.68], [-3.596, 4.198, -12.103], [-5.862, 3.111, -11.936], [0.236, 3.77, -11.898], [-1.834, 0.769, -11.904], [-1.549, 7.953, -10.496], [-1.514, 2.674, -10.475], [1.638, 2.647, -10.489], [0.031, 5.456, -10.409], [2.953, 5.256, -10.365], [-3.088, 5.377, -10.296], [-4.57, 2.607, -10.258], [-3.038, 3.556, -9.803], [0.027, 3.564, -9.813], [-1.538, 0.888, -9.808], [-6.164, 3.549, -9.796], [-1.544, 6.238, -9.748], [3.066, 3.536, -9.671], [1.545, 6.21, -9.624], [0.012, 3.56, -7.93], [-1.543, 0.887, -7.922], [-6.158, 3.546, -7.9], [-1.537, 6.232, -7.863], [-3.064, 3.559, -7.872], [3.064, 3.549, -7.822], [1.538, 6.212, -7.788], [-0.004, 1.782, -7.296], [-1.527, 4.444, -7.273], [-4.616, 4.425, -7.255], [-3.06, 1.783, -7.25], [4.61, 4.45, -7.25], [-0.008, 7.115, -7.233], [1.526, 4.43, -7.22], [-0.001, 1.78, -5.373], [1.53, 4.434, -5.337], [-4.614, 4.434, -5.351], [4.615, 4.447, -5.352], [-3.064, 1.78, -5.349], [-1.533, 4.441, -5.36], [-0.005, 7.113, -5.342], [-6.156, 3.559, -4.723], [3.077, 3.55, -4.724], [-3.072, 3.554, -4.724], [-1.539, 6.215, -4.724], [-1.532, 0.892, -4.724], [-0.006, 3.548, -4.722], [1.54, 6.219, -4.724], [-6.152, 3.552, -2.832], [3.076, 3.552, -2.832], [-3.076, 3.552, -2.832], [-1.538, 6.215, -2.832], [-1.538, 0.888, -2.832], [0.0, 3.552, -2.832], [1.538, 6.215, -2.832], [-4.614, 2.664, -2.209], [-3.076, 5.327, -2.209], [-1.538, 2.664, -2.209], [0.0, 5.327, -2.209], [0.0, 0.0, -2.209], [1.538, 2.664, -2.209], [3.076, 5.327, -2.209], [-4.614, 2.664, -0.315], [-3.076, 5.327, -0.315], [-1.538, 2.664, -0.315], [0.0, 5.327, -0.315], [0.0, 0.0, -0.315], [1.538, 2.664, -0.315], [3.076, 5.327, -0.315], [-6.152, 3.552, 0.315], [3.076, 3.552, 0.315], [-3.076, 3.552, 0.315], [-1.538, 6.215, 0.315], [-1.538, 0.888, 0.315], [0.0, 3.552, 0.315], [1.538, 6.215, 0.315], [-6.152, 3.552, 2.203], [3.076, 3.552, 2.203], [-3.076, 3.552, 2.203], [-1.538, 6.215, 2.203], [-1.538, 0.888, 2.203], [0.0, 3.552, 2.203], [1.538, 6.215, 2.203], [0.0, 1.776, 2.826], [1.538, 4.44, 2.826], [-4.614, 4.44, 2.826], [4.614, 4.44, 2.826], [-3.076, 1.776, 2.826], [-1.538, 4.44, 2.826], [0.0, 7.103, 2.826], [0.003, 1.772, 4.719], [1.54, 4.44, 4.725], [-4.613, 4.439, 4.723], [4.61, 4.437, 4.719], [-3.076, 1.78, 4.719], [-1.539, 4.436, 4.725], [-0.002, 7.105, 4.725], [-6.147, 3.555, 5.362], [3.077, 3.545, 5.363], [-3.082, 3.552, 5.363], [-1.546, 6.213, 5.349], [-1.538, 0.887, 5.341], [0.005, 3.543, 5.349], [1.541, 6.222, 5.35], [-1.538, 0.886, 7.223], [-1.547, 6.212, 7.235], [0.005, 3.542, 7.235], [1.541, 6.221, 7.236], [-3.093, 3.55, 7.26], [-6.143, 3.563, 7.26], [3.083, 3.534, 7.261], [-0.0, 5.324, 7.8], [3.08, 5.314, 7.84], [-1.551, 2.663, 7.84], [0.007, 0.007, 7.839], [-3.066, 5.312, 7.921], [-4.63, 2.659, 7.92], [1.543, 2.676, 7.92], [-0.0, 5.324, 9.654], [3.091, 5.288, 9.718], [0.024, 0.028, 9.718], [-1.576, 2.665, 9.719], [-3.037, 5.292, 9.858], [-4.66, 2.642, 9.858], [1.546, 2.71, 9.858], [-1.538, 0.884, 10.266], [-1.461, 6.259, 10.332], [1.54, 6.12, 10.334], [-0.08, 3.592, 10.336], [-6.212, 3.614, 10.482], [-3.103, 3.463, 10.482], [3.163, 3.567, 10.483], [-1.535, 0.887, 12.082], [-1.034, 6.362, 12.184], [1.414, 5.704, 12.187], [-0.375, 3.914, 12.188], [1.218, 1.247, 12.439], [3.551, 3.65, 12.437], [-3.231, 3.085, 12.436], [-2.262, 4.929, 13.385], [1.476, 3.57, 13.401], [-5.364, 2.154, 13.396], [5.657, 5.039, 13.605], [3.078, 5.904, 13.603], [-1.036, 2.375, 13.606], [-4.615, 4.439, 13.766], [-0.0, 5.323, 14.621], [-3.15, 2.733, 14.843], [0.868, 1.356, 14.857], [3.815, 3.894, 14.845], [-1.539, 0.884, 15.464], [-2.235, 4.889, 15.572], [-5.42, 2.151, 15.591], [1.494, 3.603, 15.599], [-4.614, 4.437, 16.234], [2.344, 5.781, 16.26], [-1.572, 7.13, 16.27], [-0.781, 3.064, 16.266], [-0.001, 5.323, 16.85], [3.832, 3.969, 17.018], [-3.092, 2.68, 17.009], [0.795, 1.334, 17.031], [-1.536, 0.897, 17.754], [-5.393, 2.179, 17.837], [1.504, 3.569, 17.849], [-2.273, 4.893, 17.808], [2.304, 5.755, 18.518], [-1.526, 7.114, 18.536], [-0.772, 3.111, 18.535], [-4.627, 4.428, 18.472], [-0.001, 5.33, 19.294], [3.832, 3.954, 19.273], [-3.117, 2.694, 19.291], [0.818, 1.338, 19.331], [-2.291, 4.817, 20.149], [1.579, 3.617, 20.298], [-5.37, 2.3, 20.264], [-1.563, 0.848, 20.006], [2.334, 5.855, 20.76], [-1.674, 7.058, 20.78], [-0.758, 2.929, 20.786], [-4.587, 4.531, 20.737], [-0.131, 5.158, 21.615], [3.71, 4.06, 21.63], [-3.044, 2.683, 21.618], [0.738, 1.085, 21.672]]}, "structure_relaxed_in_r2scan": {"lattice_angstrom": [[6.152, 5.327, 0.0], [-7.689, 2.664, 0.0], [-1.604, -0.883, 38.351]], "species": ["Fe", "Fe", "Fe", "Fe", "Fe", "Fe", "Fe", "Fe", "Fe", "Fe", "Fe", "Si", "Fe", "Si", "Si", "Fe", "Si", "Fe", "Fe", "Fe", "Fe", "Si", "Si", "Si", "Si", "Si", "Si", "Si", "C", "C", "C", "C", "C", "C", "C", "Si", "Si", "Si", "Si", "Si", "Si", "Si", "C", "C", "C", "C", "C", "C", "C", "Si", "Si", "Si", "Si", "Si", "Si", "Si", "C", "C", "C", "C", "C", "C", "C", "Si", "Si", "Si", "Si", "Si", "Si", "Si", "C", "C", "C", "C", "C", "C", "C", "Si", "Si", "Si", "Si", "Si", "Si", "Si", "C", "C", "C", "C", "C", "C", "C", "Si", "Si", "Si", "Si", "Si", "Si", "Si", "C", "C", "C", "C", "C", "C", "C", "Si", "Si", "Si", "Si", "Si", "Si", "Si", "C", "C", "C", "C", "C", "C", "C", "Si", "Si", "Si", "Si", "Si", "Si", "Si", "C", "C", "C", "C", "C", "C", "C", "Si", "Si", "Si", "Si", "Si", "Si", "Si", "C", "C", "C", "C", "C", "C", "C", "Si", "Si", "Si", "Si", "Si", "Si", "Si", "Fe", "Fe", "Fe", "Fe", "Fe", "Fe", "Fe", "Fe", "Fe", "Fe", "Fe", "Si", "Si", "Si", "Si", "Fe", "Fe", "Fe", "Fe", "Fe", "Fe", "Fe", "Fe", "Fe", "Fe", "Fe", "Fe", "Si", "Si", "Si", "Si", "Fe", "Fe", "Fe", "Fe", "Fe", "Fe", "Fe", "Fe", "Fe", "Fe", "Fe", "Fe", "Si", "Si", "Si", "Si"], "cartesian_positions_angstrom": [[-0.017, 1.746, -15.506], [-3.69, 2.906, -15.414], [-0.87, 5.858, -15.318], [2.957, 4.237, -15.287], [-3.201, 5.133, -14.764], [3.975, 6.222, -14.524], [-5.914, 2.955, -14.564], [0.415, 4.02, -14.468], [-1.843, 3.034, -13.746], [-1.802, 7.428, -13.735], [2.172, 2.619, -13.553], [0.023, 1.712, -13.268], [2.134, 5.043, -12.761], [-3.923, 2.082, -13.061], [-1.614, 5.106, -12.949], [0.199, 6.31, -12.891], [4.034, 3.917, -12.84], [-3.699, 4.309, -12.45], [-6.026, 3.262, -11.98], [0.073, 3.698, -11.975], [-1.768, 0.881, -12.01], [-1.551, 7.94, -10.407], [-1.545, 2.682, -10.357], [1.627, 2.675, -10.476], [0.04, 5.447, -10.465], [3.004, 5.285, -10.375], [-3.1, 5.314, -10.403], [-4.541, 2.665, -10.37], [-3.044, 3.554, -9.711], [0.024, 3.569, -9.836], [-1.538, 0.881, -9.806], [-6.162, 3.553, -9.798], [-1.546, 6.2, -9.779], [3.09, 3.547, -9.706], [1.556, 6.25, -9.707], [0.028, 3.568, -7.924], [-1.536, 0.896, -7.892], [-6.156, 3.552, -7.898], [-1.538, 6.197, -7.891], [-3.079, 3.55, -7.846], [3.08, 3.541, -7.844], [1.526, 6.216, -7.848], [0.002, 1.793, -7.28], [-1.525, 4.421, -7.264], [-4.625, 4.425, -7.225], [-3.076, 1.77, -7.252], [4.629, 4.45, -7.262], [-0.017, 7.111, -7.255], [1.545, 4.439, -7.237], [-0.007, 1.775, -5.363], [1.532, 4.434, -5.35], [-4.625, 4.439, -5.334], [4.608, 4.449, -5.36], [-3.085, 1.765, -5.361], [-1.526, 4.429, -5.363], [-0.017, 7.11, -5.358], [-6.165, 3.552, -4.72], [3.075, 3.559, -4.718], [-3.074, 3.544, -4.728], [-1.549, 6.207, -4.728], [-1.547, 0.896, -4.721], [0.001, 3.543, -4.718], [1.522, 6.215, -4.723], [-6.152, 3.552, -2.832], [3.076, 3.552, -2.832], [-3.076, 3.552, -2.832], [-1.538, 6.215, -2.832], [-1.538, 0.888, -2.832], [0.0, 3.552, -2.832], [1.538, 6.215, -2.832], [-4.614, 2.664, -2.209], [-3.076, 5.327, -2.209], [-1.538, 2.664, -2.209], [0.0, 5.327, -2.209], [0.0, 0.0, -2.209], [1.538, 2.664, -2.209], [3.076, 5.327, -2.209], [-4.614, 2.664, -0.315], [-3.076, 5.327, -0.315], [-1.538, 2.664, -0.315], [0.0, 5.327, -0.315], [0.0, 0.0, -0.315], [1.538, 2.664, -0.315], [3.076, 5.327, -0.315], [-6.152, 3.552, 0.315], [3.076, 3.552, 0.315], [-3.076, 3.552, 0.315], [-1.538, 6.215, 0.315], [-1.538, 0.888, 0.315], [0.0, 3.552, 0.315], [1.538, 6.215, 0.315], [-6.152, 3.552, 2.203], [3.076, 3.552, 2.203], [-3.076, 3.552, 2.203], [-1.538, 6.215, 2.203], [-1.538, 0.888, 2.203], [0.0, 3.552, 2.203], [1.538, 6.215, 2.203], [0.0, 1.776, 2.826], [1.538, 4.44, 2.826], [-4.614, 4.44, 2.826], [4.614, 4.44, 2.826], [-3.076, 1.776, 2.826], [-1.538, 4.44, 2.826], [0.0, 7.103, 2.826], [0.019, 1.769, 4.718], [1.549, 4.437, 4.726], [-4.612, 4.434, 4.716], [4.602, 4.447, 4.717], [-3.078, 1.779, 4.718], [-1.543, 4.446, 4.726], [0.001, 7.109, 4.724], [-6.135, 3.553, 5.372], [3.083, 3.532, 5.361], [-3.083, 3.553, 5.363], [-1.552, 6.227, 5.349], [-1.531, 0.899, 5.335], [0.004, 3.544, 5.338], [1.54, 6.222, 5.354], [-1.534, 0.894, 7.216], [-1.549, 6.219, 7.233], [-0.002, 3.546, 7.226], [1.55, 6.211, 7.239], [-3.104, 3.552, 7.259], [-6.148, 3.576, 7.265], [3.081, 3.538, 7.255], [-0.005, 5.329, 7.792], [3.097, 5.311, 7.843], [-1.559, 2.67, 7.835], [0.006, 0.012, 7.841], [-3.067, 5.317, 7.922], [-4.641, 2.654, 7.918], [1.54, 2.69, 7.928], [0.005, 5.339, 9.64], [3.09, 5.323, 9.721], [0.018, 0.035, 9.717], [-1.56, 2.667, 9.716], [-3.052, 5.303, 9.864], [-4.651, 2.655, 9.857], [1.546, 2.719, 9.866], [-1.532, 0.894, 10.285], [-1.471, 6.262, 10.322], [1.537, 6.142, 10.344], [-0.07, 3.607, 10.337], [-6.216, 3.618, 10.498], [-3.084, 3.466, 10.502], [3.156, 3.603, 10.503], [-1.548, 0.884, 12.102], [-1.014, 6.326, 12.173], [1.373, 5.732, 12.182], [-0.321, 3.947, 12.184], [1.166, 1.088, 12.446], [3.484, 3.746, 12.455], [-3.118, 3.116, 12.447], [-2.21, 4.959, 13.575], [1.435, 3.61, 13.606], [-5.328, 2.113, 13.572], [5.621, 4.953, 13.696], [3.013, 5.945, 13.711], [-0.976, 2.4, 13.695], [-4.613, 4.443, 14.013], [-0.01, 5.33, 14.688], [-3.123, 2.719, 14.886], [0.844, 1.353, 14.872], [3.81, 3.918, 14.899], [-1.536, 0.886, 15.6], [-2.359, 4.869, 15.877], [-5.372, 2.262, 15.853], [1.567, 3.502, 15.895], [-4.609, 4.434, 16.471], [2.328, 5.763, 16.282], [-1.55, 7.112, 16.284], [-0.775, 3.082, 16.303], [0.002, 5.318, 17.272], [3.86, 4.002, 17.328], [-3.065, 2.645, 17.321], [0.762, 1.328, 17.309], [-1.525, 0.874, 18.035], [-5.399, 2.204, 18.136], [1.527, 3.555, 18.189], [-2.29, 4.869, 18.171], [2.308, 5.783, 18.88], [-1.546, 7.08, 18.886], [-0.777, 3.088, 18.924], [-4.584, 4.416, 18.879], [-0.009, 5.317, 19.743], [3.818, 3.984, 19.75], [-3.059, 2.623, 19.749], [0.768, 1.319, 19.734], [-2.323, 4.856, 20.544], [1.487, 3.545, 20.551], [-5.401, 2.196, 20.478], [-1.522, 0.854, 20.47], [2.277, 5.741, 21.4], [-1.526, 7.039, 21.389], [-0.803, 3.074, 21.456], [-4.658, 4.429, 21.268], [-0.073, 5.24, 22.219], [3.745, 3.937, 22.116], [-3.135, 2.724, 22.11], [0.799, 1.215, 22.111]]}}], "notes_on_the_results": {"notes": ["the relaxation of cell 1 stopped before it had settled, so those values aren't a fully relaxed interface's", "the search could add or remove atoms at the chemical potentials given, as if from a reservoir, and the interface energy includes what that gained; had the two crystals been their only source, with pure elements left over, the same cells would give 2.55 J/m², or less if those elements reacted in turn"]}, "run_times": ["structure search with the learned potential PET-MAD (201 atoms): 1,071 s on 16 vCPUs (AMD EPYC).", "r²SCAN relaxation in our DFT code (201 atoms): 4,297 s on 16 vCPUs (Intel Xeon).", "r²SCAN single point in our DFT code (201 atoms): 13,272 s on 16 vCPUs (Intel Xeon)."]}